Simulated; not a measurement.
{"formula": "RbCoPuCl6", "space_group": "C2", "property": "band gap", "method": {"name": "HSE06, without phonons or spin–orbit coupling", "program": "dft", "known_error": "We have no test on such magnets, and in our tests on four magnetic dioxides of actinides HSE06 missed the measured gap by 0.3 eV on average."}, "notes": ["The least direct gap is taken within one spin.", "Excitations within a partly filled d shell can absorb light far below this gap.", "Spin–orbit coupling, which is left out, splits a partly filled f shell, and may change this gap markedly.", "Coordinates of k are in the reciprocal axes of the conventional cell.", "The remaining notes are on the crystal's structure and ground state.", "The crystal's structure is within 0.1 Å of space group P312.", "A partly filled 5f shell has several states in r²SCAN, and a calculation can end in one that is up to 0.1 eV per atom above the lowest, with another gap and another ranking of the magnetic orders.", "r²SCAN puts the filled 5f levels of plutonium too high and the empty ones too low, so the real gap may be much wider than r²SCAN's, as it was by 1.5 to 2 eV in our tests of three dioxides.", "r²SCAN+U+rVV10 can choose the wrong magnetic order, or give one to a crystal that really has none.", "With a U, an order of the d orbitals can distort a crystal far more than it really does."], "caution": "The crystal's structure or ground state is in some doubt; see the notes after the results.", "structure": {"cell": {"a": 6.733, "b": 11.718, "c": 7.029, "beta": 90.08}, "sites": [["Rb", "2a", 0, 0, 0], ["Co", "2b", 0, 0.3339, 0.5], ["Pu", "2b", 0, 0.6654, 0.5], ["Cl", "4c", 0.1285, 0.4862, 0.2904], ["Cl", "4c", 0.1594, 0.1919, 0.2924], ["Cl", "4c", 0.2031, 0.8235, 0.2946]], "relaxed_in": "r²SCAN+U+rVV10 (U = 2.3 eV on Co)", "starting_structure": "a calculated one from the Alexandria database"}, "values": {"band_gap_eV": 3.44, "gap_type": "indirect", "valence_top_at": "Γ", "conduction_bottom_at": "zone-boundary point k = (0, 1, 0)", "least_direct_gap_eV": 3.51, "least_direct_gap_at": "Γ", "band_gap_with_spin_orbit_eV": null, "sizes_of_the_largest_moments_within_atomic_spheres_μB": {"Pu": 4.71, "Co": 2.69}}, "ground_state": {"method": "r²SCAN+U+rVV10", "program": "dft", "energy_above_hull_meV_per_atom": 67, "band_gap_eV": 1.11, "band_gap_with_spin_orbit_eV": 0.96, "magnetic_order": "ferrimagnetic", "kind_of_order_is_decided_in_this_method": false}, "notes_on_the_results": {"notes": ["Both edges belong to the majority spin.", "HSE06 with spin–orbit coupling isn't set up here for magnets. The change that the coupling makes in r²SCAN+U+rVV10 would leave a gap of 3.29 eV, but what it does to this partly filled shell there needn't hold in HSE06.", "The remaining notes are on the crystal's structure and ground state.", "The crystal's relaxation began in space group P312 with 9 atoms in the primitive cell, and didn't keep that symmetry.", "The ground state's moments on plutonium are the spins alone, without the orbital moments that spin–orbit coupling brings. The real moments on plutonium, and their order, may be quite different, or they may vanish.", "The magnetic order is undecided, since the lowest states are too close to rank with confidence."]}, "run_times": {"this_property": ["HSE06 single point with band energies, with its SCF unconverged, 2 runs (9 atoms, 3×3×3 k-mesh, bands at 7 k-points, spin-polarised): 92 to 97 s each on 16 vCPUs.", "PBEsol+U single point, 2 runs (9 atoms, 12 k-points, spin-polarised): 18 to 30 s each on 4 vCPUs (Intel Xeon).", "PBEsol+U search for the lowest filling of the orbitals (9 atoms, 12 k-points, spin-polarised, light settings): 87 s on 4 vCPUs (Intel Xeon).", "HSE06 single point with band energies (9 atoms, 3×3×3 k-mesh, bands at 7 k-points, spin-polarised): 4.7 min on 16 vCPUs (Intel Xeon).", "Together these used 2.2 vCPU-hours."]}}